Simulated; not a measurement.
{"formula": "Al2(SeO4)3", "space_group": "R-3", "property": "surface energy and band edges", "of": {"face": "(0 1 -1 2)", "termination": "half a plane of O, with half a plane of O at 0.21 Å and O at 0.98 Å beneath it as cut"}, "method": {"name": "r²SCAN on a slab, with HSE06 for the band edges that are marked so", "program": "dft", "known_error": "In our tests on ten faces, ionisation energies were on average 0.4 eV off in HSE06 and 0.8 in r²SCAN, and up to 1.1 and 1.7 too low (MgO), and seven faces' affinities 0.3 and 0.4 eV off on average, and up to 0.9 and 1.2; the surface energy is untested."}, "notes": ["The band edges are the crystal's own, and leave out the face's states in the gap.", "The cut isn't flat, but goes round some atoms.", "The cut breaks 5.4 Al–O (1.89 Å) bonds per nm², for the two new faces together.", "The slab is bare and stoichiometric. A learned potential (PET-OMat) chose its cut and starting positions, from which r²SCAN relaxed it, with its middle held. A reconstruction may have been missed.", "The remaining notes are on the crystal's structure and ground state.", "The gap in r²SCAN is typically 20 to 30% too narrow, by our tests."], "caution": "Some of these results are doubtful; see the notes after them.", "values": {"surface_energy_J_per_m2": 0.44, "ionisation_energy_eV": 9.54, "electron_affinity_eV": 5.17, "ionisation_energy_hse06_eV": 10.48, "electron_affinity_hse06_eV": 4.78, "gap_at_face_eV": 3.78, "filled_surface_states_above_valence_top_eV": 0.58, "tensile_surface_stress_averaged_over_directions_N_per_m": 1.0, "outer_atoms_move_out_from_slab_middle_A": {"O": 0.17}}, "structure": {"cell": {"a": 8.309, "c": 22.288}, "sites": [["Al", "6c", 0, 0, 0.1422], ["Al", "6c", 0, 0, 0.3514], ["Se", "18f", 0.0024, 0.2871, 0.7489], ["O", "18f", 0.0151, 0.8164, 0.1872], ["O", "18f", 0.0343, 0.1914, 0.0886], ["O", "18f", 0.0895, 0.2149, 0.3998], ["O", "18f", 0.0928, 0.2156, 0.6969]], "relaxed_in": "r²SCAN", "starting_structure": "a calculated one from the Materials Project", "slab": {"atoms": 102, "thickness_A": 18.1, "surface_cell": {"a": 8.31, "b": 8.84, "gamma": 90.0}}}, "ground_state": {"method": "r²SCAN", "program": "dft", "energy_above_hull_meV_per_atom": 0, "magnetic_order": "none"}, "notes_on_the_results": {"notes": ["The surface stress isn't converged with thickness: a thinner slab gives 0.8 N/m.", "The remaining notes are on the crystal's structure and ground state.", "Learned potentials relaxed some other structures of this formula and put them higher, and DFT didn't calculate them, so one may still be lower."]}, "run_times": {"this_property": ["The learned potential PET-OMat, first guess at the structure, which DFT may not use (34 atoms): 8 s on 4 vCPUs (Intel Xeon).", "The learned potential PET-OMat, screening and relaxations of candidate slabs, 4 runs: from 3.7 min (at most 128 atoms, 1 face) to 12 min (at most 128 atoms, 9 faces) on 16 vCPUs (AMD EPYC), summing to 30 min.", "r²SCAN relaxation in a fixed cell, 6 runs (4 k-points, cell with vacuum): from 15 s (68 atoms, 6 steps) to 78 s (170 atoms, 7 steps) on 16 vCPUs, summing to 4.3 min.", "r²SCAN single point, 8 runs (cell with vacuum): from 15 s (102 atoms, 2 k-points) to 75 s (102 atoms, 9 k-points) on 16 vCPUs, summing to 5.3 min.", "r²SCAN single point, 4 runs: from 44 s (68 atoms, 4 k-points, cell with vacuum) to 78 s (34 atoms, 36 k-points) on 4 vCPUs (Intel Xeon), summing to 4.5 min.", "r²SCAN single point with band energies, 3 runs (cell with vacuum): from 38 s (102 atoms, 9 k-points, bands at 8 k-points) to 2.9 min (170 atoms, 6 k-points, bands at 17 k-points) on 16 vCPUs (AMD EPYC), summing to 5.0 min.", "r²SCAN single point with band energies (34 atoms, 16 k-points, bands at 1 k-point): 25 s on 4 vCPUs (Intel Xeon).", "HSE06 single point with band energies (34 atoms, 16 k-points, bands at 1 k-point): 20 s on 16 vCPUs (AMD EPYC).", "HSE06 single point, 3 runs (cell with vacuum): from 28 s (68 atoms, 4 k-points) to 1.9 min (102 atoms, 2 k-points) on 16 vCPUs, summing to 3.8 min.", "Together these used 13 vCPU-hours.", "These runs were for 3 cuts of its faces together."]}}